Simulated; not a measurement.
{"formula": "Ti2PdSi2", "space_group": "P4/mbm", "property": "relaxed structure and formation energy", "method": {"name": "r²SCAN", "program": "dft", "known_error": "On alloys and other crystals with few anions or none in our tests, it missed measured formation enthalpies by 0.05 eV per atom and volumes by 1.5% on average. Its competing phases and elements may have used any of our builds. Put on one zero, their energies agreed within 0.13 meV per atom in nine of ten, but about one magnetic run in fifty ended in another state."}, "notes": ["A learned potential took the relaxation's first steps, and DFT finished it. No distortion of lower symmetry was looked for, except any that an order of spins or orbitals brings, so the crystal may be unstable against one.", "The hull is built from a list of measured and predicted phases of these elements, in the same method. Most of those were relaxed by a learned potential and then loosely by DFT, which in a few left the potential's cell as it was.", "In our tests the cohesive energies of 22 transition metals missed by 0.4 eV per atom on average, and a compound carries its elements' errors in proportion.", "The states at the Fermi level are averaged over about 0.1 eV.", "The formation energy is relative to ω-Ti (lower in r²SCAN than its usual form), fcc Pd (ferromagnetic in r²SCAN, unlike the real metal; the moments lower that metal by about 10 meV per Pd atom) and diamond Si.", "Our list of phases has no other structure of this formula, so none was compared."], "structure": {"cell": {"a": 6.237, "c": 3.783}, "sites": [["Ti", "4g", 0.1688, 0.6688, 0], ["Pd", "2b", 0, 0, 0.5], ["Si", "4h", 0.3683, 0.8683, 0.5]], "relaxed_in": "r²SCAN", "before_relaxation": {"source": "a calculated one from the Alexandria database", "space_group": "P4/mbm", "cell": {"a": 6.271, "c": 3.794}, "sites": [["Ti", "4g", 0.1687, 0.6687, 0], ["Pd", "2b", 0, 0, 0.5], ["Si", "4h", 0.3684, 0.8684, 0.5]]}}, "values": {"formation_energy_eV_per_atom": -0.807, "energy_above_hull_meV_per_atom": 33, "cohesive_energy_eV_per_atom": 5.37, "band_gap_eV": 0.0, "states_at_fermi_level_per_eV_per_atom": 0.49, "unenhanced_sommerfeld_coefficient_mJ_per_K2_per_mol_of_atoms": 1.15, "density_g_per_cm3": 5.83, "volume_Å3_per_atom": 14.71, "magnetic_order": "none", "dimensions_of_bonding": 3, "is_polar": false, "nearest_neighbours_Å": {"Si–Si": 2.32, "Pd–Si": 2.44, "Ti–Si": 2.58}, "neighbours": {"Ti": "6 Si (2 at 2.58 and 4 at 2.67 Å), 5 Ti (1 at 2.98 and 4 at 3.28 Å) and 4 Pd at 2.99 Å", "Pd": "4 Si at 2.44 Å and 8 Ti at 2.99 Å [cuboctahedron]", "Si": "1 Si at 2.32 Å, 2 Pd at 2.44 Å and 6 Ti (2 at 2.58 and 4 at 2.67 Å)"}, "shortest_distances_of_other_pairs_Å": {"Pd–Pd": 3.78}, "lowest_mixture_of_other_formulas": [{"formula": "TiPdSi", "space_group": "Pnma", "share_of_atoms": 0.6, "formation_energy_eV_per_atom": -0.869, "structure_is_from": "the Materials Project"}, {"formula": "TiSi", "space_group": "Pnma", "share_of_atoms": 0.4, "formation_energy_eV_per_atom": -0.796, "structure_is_from": "the Materials Project"}], "energy_above_that_mixture_meV_per_atom": 33}, "notes_on_the_results": {"notes": ["The relaxed crystal is itself among the listed phases, one from Alexandria.", "No lower state came from starting with parallel or opposed spins."]}, "run_times": {"relaxation_and_ground_state": ["The learned potential PET-MAD, first guess at the structure, which DFT may not use (10 atoms): 14 s on 4 vCPUs (AMD EPYC).", "r²SCAN single point, 10 runs: from 6 s to 30 s (both of those: 10 atoms, 216 k-points, spin-polarised, light settings) on 4 vCPUs (AMD EPYC), summing to 2.1 min.", "r²SCAN single point (20 atoms, 108 k-points, spin-polarised, light settings): 15 s on 16 vCPUs (AMD EPYC).", "r²SCAN relaxation (10 atoms, 250 k-points, 6 steps): 14 s on 4 vCPUs (AMD EPYC).", "r²SCAN single point with band energies (10 atoms, 300 k-points, bands at 163 k-points): 7 s on 16 vCPUs (AMD EPYC).", "Together these used 16 vCPU-minutes."]}}